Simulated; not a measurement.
{"formula": "YBi2IrO8", "space_group": "Cmmm", "property": "relaxed structure and formation energy", "method": {"name": "r²SCAN", "program": "The DFT code, and the DFT code for spin–orbit coupling, in r²SCAN's locally collinear form", "known_error": "On oxides and halides in our tests, it missed measured formation enthalpies by 0.07 eV per atom and volumes by 1% on average. Its competing phases and elements may have used one too. Put on one zero, their energies agreed within 0.13 meV per atom in nine of ten, but about one magnetic run in fifty ended in another state."}, "notes": ["The values with spin–orbit coupling rest on a further run, with no atom moved and the spins started along c. All the others leave it out. In our tests on four compounds of Pb, formation energies lay 0.12 eV per atom below measured enthalpies on average without the coupling, and 0.03 below with it.", "The hull is built from a list of measured and predicted phases of these elements, in the same method. Most of those were relaxed by a learned potential and then loosely by DFT, which in a few left the potential's cell as it was.", "In our tests the cohesive energies of 22 transition metals missed by 0.4 eV per atom on average, and a compound carries its elements' errors in proportion.", "Without spin–orbit coupling, which lowers free atoms of Tl, Pb, Bi and Po, the cohesive energy is too high.", "The states at the Fermi level are averaged over about 0.1 eV.", "A label such as O1 counts that element's sites, in the structure's order.", "Our list of phases has no other structure of this formula, so none was compared.", "Without a U, r²SCAN can turn an insulating oxide or halide with moments into a metal.", "The magnetic orders were compared without spin–orbit coupling, which is strong on Ir, and can change which is lowest.", "r²SCAN can give a metal moments that are too large, or that the real one lacks, and can choose the wrong order."], "structure": {"cell": {"a": 7.023, "b": 7.095, "c": 6.79}, "sites": [["Y", "2a", 0, 0, 0], ["Bi", "4l", 0, 0.5, 0.2549], ["Ir", "2d", 0, 0, 0.5], ["O", "4i", 0, 0.3151, 0], ["O", "4j", 0, 0.2676, 0.5], ["O", "8o", 0.1832, 0, 0.2772]], "relaxed_in": "r²SCAN", "before_relaxation": {"source": "a calculated one from the Alexandria database", "space_group": "P2/m", "cell": {"a": 5.086, "b": 6.797, "c": 5.133, "beta": 90.52}, "sites": [["Y", "1a", 0, 0, 0], ["Bi", "2l", 0.5, 0.2541, 0.5], ["Ir", "1b", 0, 0.5, 0], ["O", "2m", 0.3296, 0, 0.7046], ["O", "2n", 0.2929, 0.5, 0.7783], ["O", "4o", 0.1584, 0.2787, 0.2035]]}}, "values": {"formation_energy_eV_per_atom": -1.525, "energy_above_hull_meV_per_atom": 100, "cohesive_energy_eV_per_atom": 4.74, "band_gap_eV": 0.0, "states_at_fermi_level_per_eV_per_atom": 0.21, "unenhanced_sommerfeld_coefficient_mJ_per_K2_per_mol_of_atoms": 0.49, "density_g_per_cm3": 8.12, "volume_Å3_per_atom": 14.1, "magnetic_order": "antiferromagnetic", "kind_of_order_is_decided_in_this_method": true, "net_moment_μB_per_formula_unit": 0.0, "formation_energy_with_spin_orbit_eV_per_atom": -1.453, "band_gap_with_spin_orbit_eV": 0.0, "states_at_fermi_level_with_spin_orbit_per_eV_per_atom": 0.25, "dimensions_of_bonding": 3, "is_polar": false, "nearest_neighbours_Å": {"Ir–O": 1.9, "Bi–O": 2.17, "Y–O": 2.24}, "neighbours": {"Y": "6 O (2 at 2.24 and 4 at 2.28 Å) [YO₆ octahedron, angles 69 to 111°]", "Bi": "6 O (2 at 2.17, 2 at 2.23 and 2 at 2.34 Å) [BiO₆ octahedron, angles 74 to 98°]", "Ir": "6 O (2 at 1.90 and 4 at 1.99 Å) [IrO₆ octahedron, angles 81 to 99°]", "O1": "2 Bi at 2.17 Å and 1 Y at 2.24 Å", "O2": "1 Ir at 1.90 Å and 2 Bi at 2.34 Å", "O3": "1 Ir at 1.99 Å, 1 Bi at 2.23 Å and 1 Y at 2.28 Å"}, "shortest_distances_of_other_pairs_Å": {"Bi–Bi": 3.33, "Y–Ir": 3.4, "Bi–Ir": 3.89, "Y–Bi": 3.91}, "lowest_mixture_of_other_formulas": [{"formula": "YBiO4", "space_group": "P2/c", "share_of_atoms": 0.5, "formation_energy_eV_per_atom": -2.207, "structure_is_by_analogy": true}, {"formula": "Bi3Ir3O11", "space_group": "Pn-3", "share_of_atoms": 0.472, "formation_energy_eV_per_atom": -1.102, "structure_is_from": "the Materials Project"}, {"formula": "O2", "space_group": "C2/m", "share_of_atoms": 0.028, "formation_energy_eV_per_atom": -0.028, "structure_is_from": "the Materials Project"}], "energy_above_that_mixture_meV_per_atom": 100}, "notes_on_the_results": {"notes": ["DFT reaches this structure both by itself and after a learned potential has taken the relaxation's first steps. No distortion of lower symmetry was looked for, except any that an order of spins or orbitals brings, so the crystal may be unstable against one.", "The crystal's relaxation began in space group P2/m with 12 atoms in the primitive cell, and ended within 0.03 Å of the higher symmetry of space group Cmmm.", "Through its 6 O, Y shares edges with 2 Ir, and corners with 8 Bi. Through its 6 O, Bi shares edges with 2 Bi, and corners with 4 Y and 4 Ir. Through its 6 O, Ir shares edges with 2 Y, and corners with 8 Bi.", "The formation energy is relative to hcp Y (ferromagnetic in r²SCAN, unlike the real metal; the moments lower that metal by about 40 meV per Y atom), rhombohedral Bi, fcc Ir and O₂ molecules.", "With spin–orbit coupling, Ir's spin density can point many ways within each atom, and r²SCAN has no unique form for that. The run with it takes the locally collinear form, which follows the spin's direction at each point. The gap and Ir's spin can depend strongly on that choice, and on the code. The projected form, which is the DFT code's default and takes only the spin along one axis, tends to give narrower gaps, and the multicollinear form wider ones. None is known to be the most accurate. We haven't tested this form's energies or densities of states against another code."]}, "run_times": {"relaxation_and_ground_state": ["The learned potential PET-MAD, first guess at the structure, which DFT may not use (12 atoms): 12 s on 4 vCPUs (AMD EPYC).", "r²SCAN single point, 3 runs (12 atoms): from 12 s (150 k-points, light settings) to 15 s (60 k-points, spin-polarised) on 4 vCPUs (AMD EPYC), summing to 42 s.", "r²SCAN single point, 10 runs (spin-polarised, light settings): from 8 s (12 atoms, 180 k-points) to 16 s (24 atoms, 90 k-points) on 16 vCPUs (AMD EPYC), summing to 2.0 min.", "r²SCAN relaxation, 5 runs (spin-polarised): from 17 s (12 atoms, 96 k-points, 7 steps) to 57 s (24 atoms, 245 k-points, 4 steps) on 16 vCPUs (AMD EPYC), summing to 3.1 min.", "r²SCAN single point with band energies (24 atoms, 245 k-points, bands at 180 k-points, spin-polarised): 72 s on 16 vCPUs (AMD EPYC).", "r²SCAN single point (24 atoms, 60 k-points, with the density of states on a finer mesh, spin-polarised): 1.8 min on 16 vCPUs (Intel Xeon).", "r²SCAN+SOC single point (24 atoms, 60 k-points, with the density of states on a finer mesh): 9.3 min on 16 vCPUs (Intel Xeon).", "Together these used 4.7 vCPU-hours."]}}